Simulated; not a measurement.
{"formula": "MgNbAu2", "space_group": "P4/mmm", "property": "electric field gradients and quadrupole couplings", "method": {"name": "r²SCAN", "program": "dft", "known_error": "These runs use's own PAW data, which differ from the ground state's."}, "notes": ["The gradients are for atoms at rest. Vzz is the tensor's principal value of largest size. A coupling is the size of eQVzz/h, for the isotope's tabulated quadrupole moment Q (Stone, IAEA, INDC(NDS)-0833, 2021).", "Spin–orbit coupling is left out, which can move the gradients at and beside Au. In our tests it moved some heavy elements' by next to nothing, and Bi's in Bi₂Se₃ by over half."], "caution": "Some of these results are doubtful; see the notes after them.", "structure": {"cell": {"a": 2.994, "c": 7.752}, "sites": [["Mg", "1a", 0, 0, 0], ["Nb", "1b", 0, 0, 0.5], ["Au", "2h", 0.5, 0.5, 0.2454]], "relaxed_in": "r²SCAN", "starting_structure": "a calculated one from the Alexandria database"}, "values": {"sites": {"Mg": {"Vzz_1e21_V_per_m2": 0.02}, "Nb": {"Vzz_1e21_V_per_m2": 4.44, "asymmetry": 0.0, "isotope": "93Nb", "quadrupole_coupling_size_MHz": 34.4, "highest_NQR_line_MHz": 5.73}, "Au": {"Vzz_1e21_V_per_m2": -2.25, "asymmetry": 0.0, "Vzz_axis": "along c", "isotope": "197Au", "quadrupole_coupling_size_MHz": 29.7, "highest_NQR_line_MHz": 14.9}}}, "ground_state": {"method": "r²SCAN", "program": "dft", "energy_above_hull_meV_per_atom": 77, "magnetic_order": "none"}, "notes_on_the_results": {"notes": ["At Au, a coarser mesh of k-points changes the gradient by 5%.", "By Löwdin's projections in the DFT code, Au's d orbitals hold 9.67 electrons, and dxy + dx²−y² − (dxz + dyz)/2 − dz² is +0.02, with z along the axis of Vzz. These counts move charge from anions to cations, so they compare only between sites with like neighbours, and to about 0.03 electron. A positive imbalance makes Vzz more positive, but uneven p orbitals, which aren't counted, often outweigh it.", "The gradient at Au is less sure than the known error says. Those of linear gold(I) were 11 to 38% too small, and those of square-planar gold(III) up to 1.9 mm/s off, most of all where the measured one is near zero.", "At Mg and Nb, a coarser mesh of k-points may change the gradient by up to a quarter, or by 0.04 × 10²¹ V/m² where it is small.", "At Mg the asymmetry comes out as 0.00, and 25Mg's coupling and highest NQR line as 0.111 and 0.033 MHz. Only Vzz is given as a value, and it shows only that the gradient is near zero, since in a metal so small a one may be mostly the k-mesh's noise."]}, "run_times": {"this_property": ["r²SCAN single point with electric field gradients (4 atoms, 14,580 k-points): 1.9 min on 4 vCPUs (Intel Xeon).", "r²SCAN single point with electric field gradients on a coarser k-mesh as a check (4 atoms, 5,488 k-points): 14 s on 4 vCPUs (AMD EPYC).", "r²SCAN single point (4 atoms, 2,904 k-points): 35 s on 4 vCPUs (Intel Xeon).", "Together these used 11 vCPU-minutes."]}}